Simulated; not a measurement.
{"formula": "ZrNiSiP", "space_group": "P4/nmm", "property": "plasma frequency and Fermi velocity", "method": {"name": "r²SCAN", "program": "The DFT code and BoltzTraP2 26.3.1", "known_error": "In our tests on 28 metals, its plasma frequencies missed the measured ones by 13% in the median and were mostly too high, most of all in the magnets Fe and FeSn, at 1.7 and 2.6 times the measured."}, "notes": ["BoltzTraP2 interpolated the bands from 400 irreducible k-points. The sums over the Fermi surface are at 300 K, without spin–orbit coupling. The plasma frequency is Drude's, unscreened. All electrons are taken to have one mean free path λ, which isn't calculated. Correlations that make electrons heavier are left out.", "These are the figures of the magnetic order that is given, and can change much with that order."], "caution": "The crystal's structure or ground state is in some doubt; see the notes after the results.", "structure": {"origin_choice": 2, "cell": {"a": 3.577, "c": 9.2}, "sites": [["Zr", "2c", 0.25, 0.25, 0.2628], ["Ni", "2a", 0.75, 0.25, 0], ["Si", "2b", 0.75, 0.25, 0.5], ["P", "2c", 0.25, 0.25, 0.8474]], "relaxed_in": "r²SCAN", "starting_structure": "a calculated one from the Alexandria database"}, "values": {"plasma_frequency_eV": 3.49, "rms_fermi_velocity_1e5_m_per_s": 3.17, "resistivity_times_mean_free_path_1e-16_ohm_m2": 17.9, "lowest_plasma_frequency_eV": 2.08, "highest_plasma_frequency_eV": 4.02, "resistivity_times_mean_free_path_along_best_axis_1e-16_ohm_m2": 13.7, "resistivity_times_mean_free_path_along_worst_axis_1e-16_ohm_m2": 46.3, "spin_polarisation_of_current_percent": 13}, "ground_state": {"method": "r²SCAN", "program": "dft", "energy_above_hull_meV_per_atom": 103, "magnetic_order": "ferromagnetic", "kind_of_order_is_decided_in_this_method": false}, "notes_on_the_results": {"notes": ["The plasma frequency is 4.02 eV in the ab plane and 2.08 along c, with a root mean square of 3.49.", "The resistivity times λ is 13.7 × 10⁻¹⁶ Ω m² in the ab plane and 46.3 along c, with a harmonic mean of 17.9.", "The mean plasma frequency is 2.63 eV for the majority spin and 2.30 eV for the minority spin, which add in squares. In these sums the two spins have 0.10 and 0.58 states per eV and atom, with root-mean-square velocities of 6.16 and 2.26 × 10⁵ m/s. With one relaxation time, the current's spin polarisation is 13%, in favour of the majority spin.", "The remaining notes are on the crystal's structure and ground state.", "The magnetic order is undecided, since the lowest states are too close to rank with confidence. DFT often gives a metal weak moments that the real one lacks, so this one's may not be real."]}, "run_times": {"this_property": ["r²SCAN single point with band energies, 5 runs (8 atoms, 784 k-points, spin-polarised): from 8 s (bands at 400 k-points) to 14 s (bands at 320 k-points) on 16 vCPUs (AMD EPYC), summing to 51 s.", "BoltzTraP2, band interpolation and Boltzmann transport, 3 runs (8 atoms, 9 bands): from 6 s (72 irreducible k-points) to 7 s (400 irreducible k-points) on 4 vCPUs (Intel Xeon), summing to 20 s.", "Together these used 15 vCPU-minutes."]}}